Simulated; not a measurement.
{"formula": "KEuPSe4", "space_group": "P2_1/m", "property": "Bader charges", "method": {"name": "r²SCAN+rVV10, with Bader's analysis of the density", "program": "our DFT code", "known_error": "In our tests on over 100 crystals, our DFT code's and VASP's mean charges of an element differed by 0.01 e in the median, and by about 0.3 e at most, in perchlorates, where our DFT code's match a calculation with all the electrons."}, "notes": ["A Bader charge is not an oxidation state: in a salt it's usually smaller, and in an alloy it also counts how the atoms share the space.", "Our own script averages the atoms' charges, and gives any maximum of the density on a bond between two like atoms of a non-metal or metalloid to those atoms.", "The remaining notes are on the crystal's structure and ground state.", "r²SCAN can make the volume of a compound of divalent Eu 5% too small.", "r²SCAN puts europium's filled 4f states too high, so the real gap may be much wider than r²SCAN's.", "r²SCAN+rVV10 can choose the wrong magnetic order, or give one to a crystal that really has none."], "caution": "The crystal's structure or ground state is in some doubt; see the notes after the results.", "values": {"mean_charges_e": {"K": 0.83, "Eu": 1.5, "P": 0.53, "Se": -0.72}, "mean_basin_volumes_Å3": {"K": 22.0, "Eu": 20.7, "P": 14.4, "Se": 35.5}}, "structure": {"cell": {"a": 6.797, "b": 6.902, "c": 8.912, "beta": 107.77}, "sites": [["K", "2e", 0.2266, 0.25, 0.4308], ["Eu", "2e", 0.2715, 0.25, 0.9512], ["P", "2e", 0.702, 0.25, 0.8044], ["Se", "2e", 0.8787, 0.25, 0.0586], ["Se", "2e", 0.9021, 0.25, 0.6514], ["Se", "4f", 0.4938, 0.5042, 0.7583]], "relaxed_in": "r²SCAN+rVV10", "starting_structure": "a measured one from the Crystallography Open Database"}, "ground_state": {"method": "r²SCAN+rVV10", "program": "our DFT code", "energy_above_hull_meV_per_atom": 13, "magnetic_order": "antiferromagnetic", "kind_of_order_is_decided_in_this_method": false}, "notes_on_the_results": {"notes": ["The remaining notes are on the crystal's structure and ground state.", "The magnetic order is undecided, since the lowest states are too close to rank with confidence."]}, "run_times": {"this_property": ["Our DFT code, r²SCAN+rVV10 single point with Bader charges (28 atoms, 120 k-points, spin-polarised): 4.2 min on 16 vCPUs (AMD EPYC)."]}}